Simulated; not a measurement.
{"formula": "Rb2MoO2F4", "space_group": "Cmc2_1", "property": "electric field gradients and quadrupole couplings", "method": {"name": "r²SCAN", "program": "dft", "known_error": "In our tests on 74 crystals, 83 quadrupole couplings of various elements lay typically 10% from the measured ones, and within 25% four times in five, though small ones can be far off."}, "notes": ["The gradients are for atoms at rest. Vzz is the tensor's principal value of largest size. A coupling is the size of eQVzz/h, for the isotope's tabulated quadrupole moment Q (Stone, IAEA, INDC(NDS)-0833, 2021). A site's number counts its element's sites in the structure's order.", "The remaining notes are on the crystal's structure and ground state.", "In a wide-gap oxide of Ti, V, Nb, Ta, Mo or W, the gap in r²SCAN is typically 0 to 15% below the measured edge of absorption, by our tests."], "structure": {"cell": {"a": 5.978, "b": 14.144, "c": 7.096}, "sites": [["Rb", "4a", 0, 0.0472, 0], ["Rb", "4a", 0, 0.2743, 0.4922], ["Mo", "4a", 0, 0.3839, 0.9791], ["O", "8b", 0.2243, 0.3801, 0.8273], ["F", "4a", 0, 0.2478, 0.024], ["F", "4a", 0, 0.4832, 0.5207], ["F", "8b", 0.2218, 0.3809, 0.1999]], "relaxed_in": "r²SCAN", "starting_structure": "a calculated one from the Materials Project"}, "values": {"sites": {"Rb1": {"Vzz_1e21_V_per_m2": 0.99, "asymmetry": 0.72, "Vzz_axis": "at 77° to its shortest bond (to F)", "isotope": "87Rb", "quadrupole_coupling_size_MHz": 3.21, "highest_NQR_line_MHz": 1.74}, "Rb2": {"Vzz_1e21_V_per_m2": -1.83, "asymmetry": 0.02, "Vzz_axis": "at 38° to its shortest bond (to F)", "isotope": "87Rb", "quadrupole_coupling_size_MHz": 5.89, "highest_NQR_line_MHz": 2.95}, "Mo": {"Vzz_1e21_V_per_m2": 12.6, "asymmetry": 0.71, "isotope": "95Mo", "quadrupole_coupling_size_MHz": 6.73, "highest_NQR_line_MHz": 1.87}, "O": {"Vzz_1e21_V_per_m2": 5.77, "asymmetry": 0.3, "isotope": "17O", "quadrupole_coupling_size_MHz": 3.57, "highest_NQR_line_MHz": 1.05}, "F1": {"Vzz_1e21_V_per_m2": 8.73, "asymmetry": 0.0}, "F2": {"Vzz_1e21_V_per_m2": 8.48, "asymmetry": 0.14}, "F3": {"Vzz_1e21_V_per_m2": 5.7, "asymmetry": 0.5}}}, "ground_state": {"method": "r²SCAN", "program": "dft", "energy_above_hull_meV_per_atom": 0, "magnetic_order": "none"}, "run_times": {"this_property": ["r²SCAN single point with electric field gradients (18 atoms, 160 k-points): 45 s on 4 vCPUs (Intel Xeon)."]}}